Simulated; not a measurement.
{"what": "The least recoil energy that knocks Cl off a surface, as in sputtering and in the ion step of plasma atomic layer etching", "surface": "bare Ru(0001), then modified (added Cl: 6 in the cell, or 7.9 per nm²)", "kick": "It's given to the Cl atom, along the outward normal.", "series": "Other records change the material, its ending, the modifier, its coverage, the kicked atoms or the angle.", "method": "Born–Oppenheimer molecular dynamics in plane-wave PAW DFT, with r²SCAN in VASP, a cutoff of 400 eV and no dipole correction. It has a shifted 2×2 mesh, Gaussian smearing of 0.2 eV, whose free energy it follows, and the PAW files Cl and Ru.", "search": "The kicked atoms are given one common velocity, and the rest start still, at 0 K. Velocity Verlet moves them on VASP's forces, with no thermostat and a time step that keeps each move under about 0.1 Å. As bonds stretch, the electrons are solved again from spin-polarised starts, and a lower state is taken. A trial near the threshold then goes back to about where that state became the lower. The energy that it still gains is added to the outward motion of the kicked atoms and their ligands. A trial ends once the leading atom has turned back, or has come clear, with whatever it carries, by 2.5 Å more than the covalent radii's sum and at least 4 Å, or by 0.8 Å less once it's over the whole slab and pulled by under 0.2 eV/Å. One that does neither in 1.6 ps or 700 steps, or that nears the slab's next image, counts as not leaving. One that is clear counts as leaving if it has energy to spare. That is its kinetic energy along the normal, less the binding that remains and the numerical drift of the total energy, of which a hot molecule, or one with atoms that weren't kicked, is charged only its rise's share. The binding comes from the slab and the fragment calculated apart, each neutral and as it stands. Kicks are tried until one that takes it off and one that doesn't lie within 6%. That assumes that a stronger kick never does less, which can fail where the atom runs into others or can take them with it. Where that seemed likely, a weaker kick was tried too.", "limits": "This is one site and one direction, and counts only the first flight. What leaves is taken to be neutral, and the electrons stay in their lowest state that was found. Their total spin is free to change, which a real flight may be too quick for, and would then cost more. There are no vibrations, which would spread the threshold, and no spin–orbit coupling, which would lower it for a heavy open-shell atom. It isn't the ion energy at which sputtering begins, since an ion passes on only part of its energy, and that has to be turned outwards.", "check_against_measurements": "Three thresholds in r²SCAN were checked against electron-beam damage. A threshold's largest part is the energy to free an atom, which was checked by 24 elements' cohesive energies, without zero-point or spin–orbit terms. In r²SCAN those are a mean of 0.36 eV (6%) off, and the differences between elements 0.51 eV (25%), of which 94% have the right sign. The three thresholds meet the marks that were set beforehand, but those differences miss theirs, of 20%, so a comparison between elemental solids is rough. Its bonds to other elements weren't checked.", "slab": "Ru₆₀Cl₆, over 76 Å². The slab was cut from the bulk crystal, with 5 atomic layers. The lowest 2 are held at the bulk's places. The modified layer is the lowest, in r²SCAN+rVV10 in our DFT code, of those that learned potentials proposed after 12,590 trial structures. A plasma leaves a layer that is less ordered, and often thicker. Its lattice is r²SCAN+rVV10's, from our DFT code. Its free atoms were relaxed in r²SCAN in VASP, to a largest force of 0.02 eV/Å.", "threshold_in_r²SCAN": {"eV": 3.34, "between_eV": [3.33, 3.513], "found": "where the spare energy vanishes, by interpolation", "the_Cl_leaves_just_above_it_as": "Cl", "ratio_to_the_frozen_removal_energy": 1.04}, "the_kicked_atoms": {"about": "In r²SCAN, before the kick. Bonds are judged by distance, up to 1.25 times the covalent radii's sum, but none is counted between a compound's cations, and only one for an H on a non-metal. Bader's charges scatter by about 0.1 e between like atoms.", "kicked_mass_Da": 35.5, "depth_of_the_Cl_under_the_highest_atom_Å": 0.0, "bonds_to_the_rest_Å": {"Cl–Ru": [2.35, 2.64, 3.07]}, "Bader_charges_e": {"the_kicked_Cl": -0.44, "mean_of_the_atoms_that_hold_it": {"Ru": 0.19}}}, "frozen_removal_energy": {"about": "The energy to take the kicked atoms far away with every atom frozen, theirs and the slab's, as single points on the r²SCAN structure. The slab and the free atoms are each neutral, and each the lowest that a few starting spins led to. The other methods start from r²SCAN's electronic states, and only rVV10 has long-range dispersion. Nothing relaxes, so it's more than a desorption energy.", "eV": {"r²SCAN": 3.22, "r²SCAN+rVV10": 3.45, "PBEsol": 3.56, "RPBE": 2.69}, "the_methods": "agree that it costs energy", "spread_eV": 0.88, "spread_%_of_r²SCAN's": 27.3, "moments_in_r²SCAN_μB": {"free Cl": 1, "the slab that is left": 0.0}}, "trials_in_r²SCAN": [{"kick_eV": 3.33, "outcome": "Cl comes clear, but would fall back", "after_fs": 142, "steps_calculated": 40, "highest_rise_Å": 3.13, "kinetic_energy_along_the_normal_eV": 0.28, "binding_that_remains_eV": 0.33, "spare_eV": -0.01, "gained_by_changes_of_spin_state_eV": 0.02, "drift_of_the_total_energy_%_of_the_kick": -1.4}, {"kick_eV": 3.513, "outcome": "Cl leaves", "after_fs": 102, "steps_calculated": 32, "highest_rise_Å": 2.74, "kinetic_energy_along_the_normal_eV": 0.57, "binding_that_remains_eV": 0.43, "spare_eV": 0.16, "gained_by_changes_of_spin_state_eV": 0.02, "drift_of_the_total_energy_%_of_the_kick": -0.6}, {"kick_eV": 4.802, "outcome": "Cl leaves", "after_fs": 78, "steps_calculated": 34, "highest_rise_Å": 3.01, "kinetic_energy_along_the_normal_eV": 1.81, "binding_that_remains_eV": 0.39, "spare_eV": 1.47, "gained_by_changes_of_spin_state_eV": 0.03, "drift_of_the_total_energy_%_of_the_kick": -1.0}], "the_slowest_flight_that_left": {"about": "In r²SCAN, after the kick of 3.513 eV. The rise, the kinetic energy and the pull are along the normal, for the centre of mass of the kicked atoms with any ligands that hung on them, less any that have broken away. Their moment is that within the PAW spheres, which hold only part of it.", "columns": ["fs", "rise_Å", "kinetic_energy_eV", "the_cell's_potential_energy_eV", "pull_back_eV_per_Å", "moment_μB"], "rows": [[13.79, 0.58, 2.74, 0.75, 1.9, 0.0], [26.2, 1.02, 1.97, 1.48, 1.6, 0.0], [44.26, 1.55, 1.26, 2.12, 1.11, 0.0], [66.78, 2.07, 0.81, 2.53, 0.68, 0.0], [88.73, 2.5, 0.63, 2.7, 0.3, 0.35]], "hardest_pull_eV_per_Å": 1.9, "at_a_rise_of_Å": 0.58, "as_Cl_comes_clear": {"angle_from_the_normal_deg": 11, "kinetic_energy_of_its_sideways_motion_eV": 0.02, "kinetic_energy_of_the_slab_eV": 0.12, "largest_move_of_an_atom_of_the_slab_Å": 0.3}}, "least_energy_of_a_particle_that_could_give_the_kick": {"about": "By the kinematics of one elastic head-on collision, from the r²SCAN threshold. They hold only for one direct hit from behind the atom, as by an electron that has crossed a thin foil, and aren't thresholds for a plasma's ions.", "an_ion_eV": {"He": 9.15, "Ne": 3.61, "Ar": 3.35, "Kr": 3.99, "Xe": 4.98}, "an_electron_keV": 51.3}, "tests_of_the_method": {"The frozen removal energy in r²SCAN on a shifted 4×4 mesh": {"eV": 3.21, "difference_eV": 0.0, "difference_%": -0.1}}, "structure": {"about": "In Å, with atoms counted from 0.", "cell": [[9.343, 0.0, 0.0], [-4.671, 8.091, 0.0], [0.0, 0.0, 24.5]], "symbols": ["Ru", "Ru", "Ru", "Ru", "Ru", "Ru", "Ru", "Ru", "Ru", "Ru", "Ru", "Ru", "Ru", "Ru", "Ru", "Ru", "Ru", "Ru", "Ru", "Ru", "Ru", "Ru", "Ru", "Ru", "Ru", "Ru", "Ru", "Ru", "Ru", "Ru", "Ru", "Ru", "Ru", "Ru", "Ru", "Ru", "Ru", "Ru", "Ru", "Ru", "Ru", "Ru", "Cl", "Cl", "Ru", "Ru", "Ru", "Ru", "Ru", "Ru", "Ru", "Ru", "Ru", "Ru", "Ru", "Ru", "Ru", "Ru", "Ru", "Ru", "Ru", "Ru", "Cl", "Cl", "Cl", "Cl"], "positions": [[-1.557, 5.394, 2.0], [3.114, 0.0, 2.0], [0.779, 1.348, 2.0], [0.779, 4.045, 2.0], [0.779, 6.742, 2.0], [3.114, 2.697, 2.0], [3.114, 5.394, 2.0], [7.786, 0.0, 2.0], [5.45, 1.348, 2.0], [5.45, 4.045, 2.0], [-3.893, 6.742, 2.0], [-1.557, 2.697, 2.0], [-0.779, 4.045, 4.126], [-0.779, 6.742, 4.126], [1.557, 0.0, 4.126], [1.557, 2.697, 4.126], [1.557, 5.394, 4.126], [3.893, 1.348, 4.126], [3.893, 4.045, 4.126], [3.893, 6.742, 4.126], [6.228, 0.0, 4.126], [6.228, 2.697, 4.126], [-3.114, 5.394, 4.126], [-0.779, 1.348, 4.126], [-1.552, 5.393, 6.273], [3.114, -0.004, 6.271], [0.774, 6.742, 6.265], [3.115, 5.383, 6.265], [7.779, 0.005, 6.257], [-3.887, 6.737, 6.264], [-0.782, 4.029, 8.456], [-0.786, 6.749, 8.459], [1.565, 5.382, 8.426], [3.884, 4.04, 8.407], [3.884, 6.744, 8.386], [-3.117, 5.383, 8.411], [-1.558, 5.391, 10.473], [3.073, 0.043, 10.509], [0.787, 6.726, 10.444], [3.158, 5.423, 10.463], [7.792, -0.045, 10.459], [-3.89, 6.753, 10.422], [-2.7, 7.021, 12.483], [7.858, -1.355, 12.522], [0.77, 1.351, 6.248], [5.447, -4.049, 6.277], [3.112, 2.702, 6.254], [5.45, 1.334, 6.264], [10.126, -4.05, 6.253], [-1.559, 2.691, 6.278], [1.558, 0.0, 8.399], [1.567, 2.691, 8.41], [3.891, 1.355, 8.4], [6.238, 0.008, 8.422], [6.234, 2.686, 8.425], [-0.783, 1.352, 8.415], [0.757, 1.375, 10.428], [5.497, -4.03, 10.473], [3.118, 2.71, 10.461], [5.422, 1.326, 10.458], [10.135, -4.045, 10.435], [-1.592, 2.649, 10.581], [0.007, 1.973, 12.567], [4.87, -2.672, 12.425], [6.508, 3.689, 12.526], [8.647, -6.518, 12.435]], "held_atoms": [0, 1, 2, 3, 4, 5, 6, 7, 8, 9, 10, 11, 12, 13, 14, 15, 16, 17, 18, 19, 20, 21, 22, 23], "kicked_atoms": [62], "direction_of_the_kick": [0, 0, 1], "moves_of_over_0.2_Å_by_the_end_of_the_trial_at_3.513_eV": {"Cl 62": [0.22, -0.15, 2.74], "Cl 64": [0.26, -0.15, -0.02]}}, "run_times": ["r²SCAN relaxation in VASP (66 atoms): 1,815 s on 32 vCPUs (AMD EPYC).", "single point in VASP (r²SCAN), 7 runs (65 to 66 atoms): 197 to 1,055 s each on 32 vCPUs (AMD EPYC, Intel Xeon).", "single points of a free atom or molecule in VASP, in several spin states (r²SCAN) (1 atoms): 31 s on 16 vCPUs (AMD EPYC).", "a leg of a r²SCAN trajectory in VASP, 6 runs (66 atoms): 3,381 to 6,785 s each on 32 vCPUs (AMD EPYC, Intel Xeon).", "single points in VASP (r²SCAN, r²SCAN+rVV10, PBEsol, RPBE), 2 runs (65 to 66 atoms): 296 to 534 s each on 32 vCPUs (AMD EPYC).", "single points of a free atom or molecule in VASP, in several spin states (r²SCAN, r²SCAN+rVV10, PBEsol, RPBE) (1 atoms): 41 s on 16 vCPUs (AMD EPYC).", "r²SCAN single point in VASP, with Bader's charges by critic2 (66 atoms): 425 s on 32 vCPUs (AMD EPYC)."]}